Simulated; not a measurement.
{"formula": "Pt4InB", "space_group": "C2/c", "property": "plasma frequency and Fermi velocity", "method": {"name": "r²SCAN", "program": "The DFT code and BoltzTraP2 26.3.1", "known_error": "In our tests on 28 metals, its plasma frequencies missed the measured ones by 13% in the median and were mostly too high, most of all in the magnets Fe and FeSn, at 1.7 and 2.6 times the measured."}, "notes": ["BoltzTraP2 interpolated the bands from 825 irreducible k-points. The sums over the Fermi surface are at 300 K, without spin–orbit coupling. The plasma frequency is Drude's, unscreened. All electrons are taken to have one mean free path λ, which isn't calculated. Correlations that make electrons heavier are left out."], "values": {"plasma_frequency_eV": 5.06, "rms_fermi_velocity_1e5_m_per_s": 6.59, "resistivity_times_mean_free_path_1e-16_ohm_m2": 13.3, "lowest_plasma_frequency_eV": 4.85, "highest_plasma_frequency_eV": 5.33, "resistivity_times_mean_free_path_along_best_axis_1e-16_ohm_m2": 12.2, "resistivity_times_mean_free_path_along_worst_axis_1e-16_ohm_m2": 14.2}, "structure": {"cell": {"a": 13.221, "b": 4.722, "c": 6.017, "beta": 105.23}, "sites": [["Pt", "8f", 0.0912, 0.1157, 0.9408], ["Pt", "8f", 0.1987, 0.3841, 0.6486], ["In", "4e", 0, 0.3852, 0.25], ["B", "4c", 0.25, 0.25, 0]], "relaxed_in": "r²SCAN", "starting_structure": "a calculated one from the Alexandria database"}, "ground_state": {"method": "r²SCAN", "program": "dft", "energy_above_hull_meV_per_atom": 78, "magnetic_order": "none"}, "notes_on_the_results": {"notes": ["The plasma frequency is 5.33 eV along b, 4.98 at 7° from the normal to the bc plane and 4.85 at 7° from c, with a root mean square of 5.06. On their own k-mesh, these sums have 0.34 states per eV and atom at the Fermi level.", "The resistivity times λ is 12.2 × 10⁻¹⁶ Ω m² along b, 13.7 at 8° from [10−1] and 14.2 at 29° from the normal to the ab plane, with a harmonic mean of 13.3."]}, "run_times": {"this_property": ["r²SCAN single point with band energies, 5 runs (12 atoms, 240 k-points): from 18 s (bands at 119 k-points) to 53 s (bands at 825 k-points) on 16 vCPUs (Intel Xeon), summing to 3.0 min.", "BoltzTraP2, band interpolation and Boltzmann transport, 3 runs (12 atoms): from 6 s (5 bands, 119 irreducible k-points) to 9 s (6 bands, 825 irreducible k-points) on 4 vCPUs (AMD EPYC), summing to 23 s.", "Together these used 50 vCPU-minutes."]}}